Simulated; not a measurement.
{"formula": "LuNbO4", "space_group": "P2/c", "property": "point defect", "of": {"defect": "Co on Nb's site"}, "method": {"name": "HSE06 supercell at one k-point, with the atoms held where r²SCAN left them after a search in PBEsol, and corrected for its size", "program": "VASP 6.6.1, with our DFT code for the band gap and the permittivities, and pydefect 0.10.1 for the correction", "known_error": "Twelve levels of V to Ni in five semiconductors, none an oxide or halide, lay 0.2 eV too near the valence band on average and up to 0.75."}, "notes": ["Charges from +2 to −4 were calculated, in a supercell of 96 atoms whose images lie 10.7 Å apart. There, at one mean-value k-point, away from Γ, VASP relaxed 37 defect structures with PBEsol, and then, with r²SCAN, the best at each charge that the defect held. A relaxation stops, often at its first step in the second functional, once it is predicted to gain under 4 meV more in the first or 8 meV in the second, and that gain is counted. One that runs out of steps may have up to 50 meV left. The size correction (after Kumagai and Oba) uses a static permittivity of 15 to 23 by axis.", "The remaining notes are on the crystal's structure and ground state.", "In a wide-gap oxide of Ti, V, Nb, Ta, Mo or W, the gap in r²SCAN is typically 0 to 15% below the measured edge of absorption, by our tests."], "caution": "Some of these results are doubtful; see the notes after them.", "values": {"stable_charges": null, "transition_levels": null}, "structure": {"cell": {"a": 5.051, "b": 5.358, "c": 5.246, "beta": 95.29}, "sites": [["Lu", "2e", 0, 0.2409, 0.25], ["Nb", "2f", 0.5, 0.7088, 0.25], ["O", "4g", 0.2503, 0.0744, 0.5891], ["O", "4g", 0.2605, 0.4403, 0.9799]], "relaxed_in": "r²SCAN", "starting_structure": "a calculated one from the Materials Project"}, "ground_state": {"method": "r²SCAN", "program": "our DFT code", "energy_above_hull_meV_per_atom": 0, "magnetic_order": "none"}, "notes_on_the_results": {"notes": ["VASP then ran HSE06 on eight of the defect's structures and on the perfect cell, with the atoms held. Those are the states that were stable in r²SCAN or might become so, with any other spin that lay lowest in PBEsol but that neither of the two could hold, and the hybrid hasn't tested any other charge. The valence-band top is the perfect cell's highest level, moved by r²SCAN's step from its k-point to the true top, and the gap of 5.0 eV is HSE06's by our DFT code.", "Its levels in HSE06 aren't settled, since not every run finished soundly.", "Counting from the valence-band top, the study from r²SCAN's energies, in the same gap, has (+1/0) at 1.05 eV; (0/−1) at 1.71 eV; (−1/−2) at 2.41 eV; (−2/−3) at 3.45 eV.", "These further numbers aren't settled. A state at a charge of −4 isn't counted, since some of the charge is in a band. If it is counted, then by HSE06's own states, at −1, −2, −3 and −4, (−1/−2) lies 1.78 eV above the valence-band top, (−2/−3) lies 1.89 eV below the conduction-band bottom and (−3/−4) lies 0.15 eV below the conduction-band bottom. The energy of so spread an electron depends on the cell. At its one k-point, the perfect crystal's lowest empty level lies 0.00 eV above the conduction-band bottom, and the electron gains up to 0.12 eV by exchange with itself.", "Another form of this crystal is 5 meV per atom lower, so this one may be unstable to a distortion that this supercell can't hold."]}, "run_times": {"this_property": ["Our DFT code, r²SCAN single point (12 atoms, 72 k-points): 8 s on 4 vCPUs (Intel Xeon).", "Our DFT code, HSE06 single point with band energies (12 atoms, 40 k-points, bands at 3 k-points): 52 s on 16 vCPUs (AMD EPYC).", "Our DFT code, r²SCAN single point with band energies (12 atoms, 160 k-points, bands at 4 k-points): 13 s on 4 vCPUs (Intel Xeon).", "Our DFT code, r²SCAN DFPT Γ-point phonons, permittivity and Born charges with their ground state (12 atoms, 72 k-points, further k-points of its own for the field's response): 25 s on 16 vCPUs (AMD EPYC).", "pydefect, finite-size charge corrections, 47 runs: 2 to 5 s each on 4 vCPUs, summing to 1.9 min.", "Its runs, timed or not, include those on the perfect crystal, and the semilocal search for the defect's structures."]}}